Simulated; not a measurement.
{"title": "Selective deposition: Hf(NO₃)₄ [tetrakis(nitrato)hafnium] on a layer of the inhibitor SiMe₂(NMe₂)₂ [bis(dimethylamino)dimethylsilane] on amorphous SiO₂ with 4.1 OH per nm²", "layer": {"each_molecule_binds_by": "SiMe₂(NMe₂)₂ + H* → SiC₄H₁₂N* + C₂H₇N", "molecules_in_the_full_cell": 3, "molecules_per_nm2": 2.1, "note": "The layer is taken as given here, whether or not it would form and last at a process's temperature."}, "notation": "A star marks what is bound to the surface, and an inhibitor's group is written as its formula in square brackets.", "series": [{"series": "Selective deposition: Hf(NO₃)₄ [tetrakis(nitrato)hafnium] on a layer of SiMe₂(NMe₂)₂ [bis(dimethylamino)dimethylsilane] on each surface", "what_changes": "the surface"}, {"series": "Selective deposition: each precursor on a layer of SiMe₂(NMe₂)₂ [bis(dimethylamino)dimethylsilane] on amorphous SiO₂ with 4.1 OH per nm²", "what_changes": "the precursor"}, {"series": "Selective deposition: Hf(NO₃)₄ [tetrakis(nitrato)hafnium] on a layer of each inhibitor on amorphous SiO₂ with 4.1 OH per nm²", "what_changes": "the inhibitor"}], "method": {"slab": "The slab was cut from a glass that the learned potential PET-MAD-S 1.6 quenched from the melt, and that r²SCAN+rVV10 relaxed to zero stress. Its lower part is held, and the cut bonds there are capped with H or OH. That potential chose which silanols to condense, and annealed the top, and r²SCAN+rVV10 then chose among several forms. Learned potentials proposed the layer's packing. For this record DFT relaxed all but the 34 held atoms of the slab's 152 (Si₃₂C₁₂H₄₅N₃O₆₀), in a periodic cell of 12.05 by 12.04 Å at 91° (1.45 nm²) that is 30 Å high. Those atoms and that height are the full layer's.", "dft": "Plane-wave PAW DFT, with a cutoff of 540 eV (around which the plane waves fade out), the Γ point alone, Gaussian smearing of 0.01 eV and a dipole correction. Each gas is one molecule in a box, at the same cutoff. Structures were converged on r²SCAN+rVV10's own forces, to 0.05 eV/Å, or at worst 0.1, unless a doubt says otherwise, by our optimiser, in which a learned potential only chooses the next point. Each energy is then a single point with a search for lower electronic states, magnetic ones included. The values in HSE06-D3(BJ), optB88-vdW and rev-vdW-DF2 are such single points on r²SCAN+rVV10's structures, and not those methods' own minima or saddles.", "search": "The structures were proposed by the potential PET-MAD (PET-MAD-S 1.6, learned from r²SCAN without spin), with D3(BJ) added. For binding, the whole precursor was dropped on the layer from up to 32 starts, and the lowest were briefly annealed with the layer. A reaction's own start counts as bound too, unless the potential's way in to it has a hump that would hinder it. A lower start behind such a hump is noted, or listed as a reaction if it binds by over 1.8 eV. Each search's energies count from the lowest, in DFT, of a few forms of the layer alone, among them any lower one that it had itself made. These reactions were searched, unless a note says otherwise: the sort that is fastest on the clean face and up to two others, at the roomiest places that the layer leaves, and the likeliest of a few sorts of attack on the inhibitor. For each, the precursor was lowered into the layer from up to 32 starts, held with its bonds half made, and annealed. The lowest structures were climbed to saddles, or scanned along those bonds. Where the top was low, the precursor was also drawn back out by stages, to look for a higher point on its way in. DFT then converged the best path's top and its products, but didn't follow the path between them. A saddle has a negative curvature in DFT along the reacting bonds, and may have soft unstable motions besides. Where none was reached, the top is a structure that springs held, without the springs' energy, which can lie above or below the true saddle. Where the way in has a top too, the values are for the one whose free energy at 500 K is estimated to be higher, and each rate takes whichever is higher by its own method and temperature. A second learned potential also annealed some of the best structures, and its structure is used where DFT found that clearly lower. A lower pose or path, or another reaction altogether, may exist.", "states": "All of these are r²SCAN+rVV10's, unless a key names another method. An atom's number is its place in the cell, and a bonded neighbour is any atom within about 1.3 times the sum of the covalent radii, which at a saddle can be a mere contact. Energies count from the surface before the step, with any arriving gas far away. A slab's gap and edges are those of the whole thin slab at its k-points, surface states and underside included, so they aren't the material's own. The dipole is the whole cell's, and is positive where its positive end is on top. The room above a site is the mean distance to the inhibitors' nearest heavy atom from points 1.5, 3 and 4.5 Å above it, each counted up to 6 Å. Positions are those of the precursor and the atoms that hold it, with the vacuum along +z.", "rates": "Rates are by transition-state theory, from each named method's energies on r²SCAN+rVV10's structures, with a value for each temperature. The spread is the range of the methods' logarithms. rev-vdW-DF2 and optB88-vdW are close kin, so their agreement shows little. Gases are ideal, with their translation, rigid rotation, symmetry number and spin. Calculated vibrations are r²SCAN+rVV10's harmonic ones, of the whole molecule and of the surface's light atoms that it engages. A small imaginary one counts as real, and any under 50 cm⁻¹ is raised to that. Estimated vibrations come from a rule of ours, which turns a gas's rigid motions into soft vibrations and is fitted to calculated ones, so their prefactors are only typical ones. On 919 calculated states, most of them outside that fit, it misses the free energy's thermal part by 12% on average (about 13-fold in a rate at 280 °C), and by far more with bulky ligands, so it's shifted to match a like calculated state where there is one. For a bulky precursor that is bonded or reacting on an insulator's layer, that shift instead comes from fits of ours to how tightly its structure is held, made on about 4,000 calculated states. With each face left out in turn, they miss those states' thermal part by 5% on average (about threefold in a rate at 250 °C). They're less sure in the most crowded states, and at a top that is no saddle. Every site is taken to cover 0.2 nm², to match the calculated one, to ignore its neighbours and to trap each molecule that strikes it while it's empty. Desorption follows from that by detailed balance. “At once” marks a constant over kT/h, about 10¹³ s⁻¹, where this theory fails and no spread is given. A reaction's rate is how fast an unreacted site is converted for good, if that were its only reaction. A product can fall back until its by-product leaves, or until a further step uses it up, which is assumed to take a second. Only the time that a site spends unreacted is counted, so a rate can exceed that step's. The rate includes the wait for a molecule, so it can't exceed the collisions, and methods that all reach that limit may still differ on the barrier. Tunnelling, other conformers and a weakly bound molecule's free gliding are left out, so the spread isn't the whole error. These are single steps on an ideal face, and not rates of growth."}, "known_errors": ["This method's transition states missed our check against measurements: r²SCAN+rVV10 put 18 of 19, mostly of small molecules on silicon and metals, lower against the gas than experiments do, and was off by 0.38 eV on average (76% of their mean size, or 3.7 decades in a rate at 250 °C), and rev-vdW-DF2 by 0.30 eV (59%). A second check judged r²SCAN+rVV10's mean errors by pass marks that we fixed beforehand. Its measurements are mostly of small molecules, and its desorptions mostly of weakly bound ones, near 200 K. The 55 free-energy barriers to desorption from metals were 22% off, mostly too high, which passes, but is no better than guessing one value for all (rev-vdW-DF2 was 30% off, mostly too low, and misses). Without Au and Ag r²SCAN+rVV10's error is 32%, which would miss. The 31 on bare oxides and graphite were 18% off, which passes (rev-vdW-DF2 was 29% off, and misses). The 20 prefactors of desorption were 1.5 decades off, mostly too high, which only just passes, but is no better than guessing one value for all. The 16 free-energy barriers to a first reaction on metals were 26% off, mostly too low, which misses (rev-vdW-DF2 was 26% off, mostly too low, and misses). The 14 free-energy barriers to a layer's decomposition on metals were 51% off, mostly too high, which misses, and is no better than guessing one value for all (rev-vdW-DF2 was 50% off, and misses). The worst was four times too high, in a perfect layer that left its fragments no free site, and 3 more layers gave no value. The 10 chances that a precursor reacts at a collision were 4.2 decades off, too high in 8, which misses, and is no better than guessing one value for all (rev-vdW-DF2 was 4.0 decades off, too high in 8, and misses). About half of those references are our estimates from the dose that saturates a face, whereas the calculation is for its best site. The 12 chances that H₂ or CH₄ reacts at a collision with a metal were 1.6 decades off, too high in 12, which passes (rev-vdW-DF2 was 1.0 decades off, too high in 10, and passes). The 43 full layers' densities were 27% off, which misses. On metals the outcome was right for 42 of 43 molecules that react on heating, and 18 of 27 that leave whole, which misses. Another 5 of its slowest cases hadn't ended. No rate was checked for a precursor of Mo, Ru or Hf, on a native oxide, or for any precursor on a layer.", "The layer is one packing in a small periodic cell, on an ideal slab, and a missing molecule repeats in every cell. A real layer has a range of gaps, and boundaries and dirt, and can spread aside to make room. A co-reactant can also change it, as by hydrolysing a silane's remaining ligands. So these numbers don't say whether a real film grows. No barrier in a layer has been checked against a measurement.", "Forty cases on layers were searched again, from another seed and with twice the effort. In r²SCAN+rVV10, 76 bound states moved by 0.06 eV on average (5% of the binding), and three were lower by 0.2 to 0.9 eV. 126 reactions' tops moved by 0.15 eV (13% of their mean distance from the gas's level): 12 were lower by 0.2 to 1.3 eV, and 14 higher by 0.2 to 1.0. So the fastest rate at 250 °C moved over a hundredfold on 17 of 75 faces. Both searches share their potentials and their rules for sites, and can miss the same path.", "Outside the rates, energies are electronic ones, extrapolated to no smearing, with no zero-point, thermal or entropy terms and no spin–orbit coupling. They hold for this slab and coverage, and the slab's size wasn't varied for this case.", "These are calculated steps on ideal slabs, and no forecast of whether or where a film grows, even where the methods agree. A rule that we built on such steps called 22 of 50 published cases of selective deposition rightly (44%), where always saying “no selectivity” gets 25.", "The SiO₂ slab isn't in its lowest form. The values here count from the slab as it was prepared, unless they say otherwise."], "doubts": ["This is one patch of 1.5 nm² of one glass, whose sites differ from each other and from other patches'. It has strained small rings, and hollows about 5 Å deep."], "on_the_full_layer": {"the_layer_alone": {"room_above_the_roomiest_site_Å": 3.6, "gap_eV": {"r²SCAN+rVV10": 3.87, "HSE06-D3(BJ)": 4.78}, "band_edges_from_the_vacuum_eV": {"r²SCAN+rVV10": {"highest_filled": -5.0, "lowest_empty": -1.13}, "HSE06-D3(BJ)": {"highest_filled": -5.66, "lowest_empty": -0.88}}, "dipole_e_Å": 0.12}, "binding": {"value": {"quantity": "adsorption energy of the whole precursor, which is negative where it binds", "eV": {"r²SCAN+rVV10": -0.55, "HSE06-D3(BJ)": -0.52, "optB88-vdW": -0.75, "rev-vdW-DF2": -0.45}, "agreement": "The slab's 4 methods with dispersion agree on the sign, and span 0.30 eV, or 55% of r²SCAN+rVV10's value."}, "held_by": "no bond or hydrogen bond, going by distances", "shortest_distances_Å": {"its O to the face's Si": 3.23}, "height_of_its_Hf_above_the_undisturbed_layer's_highest_heavy_atom_Å": 1.5, "bader_charge_of_the_bound_molecule_e": -0.05}, "reactions": [{"sort": "exchange of its NO₃ with the face's O–H", "equation": "O–H* + Hf(NO₃)₄ → O–Hf(NO₃)₃* + HNO₃"}, {"sort": "an attack across the Si–O bond that anchors the inhibitor", "equation": "O–[C₄H₁₂NSi]* + Hf(NO₃)₄ → O–Hf(NO₃)₃* + [C₄H₁₂NSi]NO₃", "outcome": "DFT converged a saddle, which in the learned potential leads from the whole precursor to the products. On the way in between the inhibitors, the potential found no hump that lay above both its own top of the reaction and a level 1.1 eV under the gas.", "values": [{"quantity": "energy of the saddle, from the layer and the gas apart", "eV": {"r²SCAN+rVV10": 1.7, "HSE06-D3(BJ)": 2.16, "optB88-vdW": 1.53, "rev-vdW-DF2": 1.99}, "agreement": "The slab's 4 methods with dispersion agree on the sign, and span 0.63 eV, or 37% of r²SCAN+rVV10's value."}, {"quantity": "barrier, from the bound precursor to the saddle", "eV": {"r²SCAN+rVV10": 2.24, "HSE06-D3(BJ)": 2.67, "optB88-vdW": 2.28, "rev-vdW-DF2": 2.44}, "agreement": "The slab's 4 methods with dispersion span 0.43 eV, or 19% of r²SCAN+rVV10's value."}, {"quantity": "reaction energy with all the products on the surface, from the layer and the gas apart", "eV": {"r²SCAN+rVV10": 0.1, "HSE06-D3(BJ)": 0.5, "optB88-vdW": -0.01, "rev-vdW-DF2": 0.47}, "agreement": "The slab's 4 methods with dispersion lie on both sides of zero, and span 0.51 eV, or 510% of r²SCAN+rVV10's value."}, {"quantity": "reaction energy with its last product in the gas, from the layer and the gas apart", "eV": {"r²SCAN+rVV10": 0.55, "HSE06-D3(BJ)": 0.58, "optB88-vdW": 0.47, "rev-vdW-DF2": 0.52}, "agreement": "The slab's 4 methods with dispersion agree on the sign, and span 0.11 eV, or 20% of r²SCAN+rVV10's value."}], "states": [{"state": "the reaction's top", "energy_eV": 1.7, "lengths_Å": {"Si99–O154": 2.09, "Hf153–O92": 2.26, "Si99–O92": 2.12, "Hf153–O154": 2.3, "Hf153–O157": 2.26}, "height_of_its_Hf_above_the_undisturbed_layer's_highest_heavy_atom_Å": -0.8, "bonded_neighbours_Å": {"O92": "Si71 1.64, Si99 2.12, Hf153 2.26", "Si99": "N109 1.71, C104 1.84, C100 1.88, O154 2.09, O92 2.12", "Hf153": "9 O at 2.18 to 2.30, N159 2.65, N167 2.66, N163 2.66, N155 2.73", "O154": "N155 1.34, Si99 2.09, Hf153 2.30"}, "bader_charges_e": {"O92": -1.58, "Si99": 3.03, "Hf153": 2.7, "O154": -0.77}, "gap_eV": {"r²SCAN+rVV10": 1.04, "HSE06-D3(BJ)": 2.13}, "dipole_e_Å": -0.55}, {"state": "the products on the surface", "energy_eV": 0.1, "lengths_Å": {"Si99–O154": 1.76, "Hf153–O92": 1.99, "Si99–O92": 4.5, "Hf153–O154": 3.09, "Hf153–O157": 2.29}, "height_of_its_Hf_above_the_undisturbed_layer's_highest_heavy_atom_Å": -1.0, "bonded_neighbours_Å": {"O92": "Si71 1.61, Hf153 1.99", "Si99": "N109 1.71, O154 1.76, C100 1.84, C104 1.85", "Hf153": "8 O at 1.99 to 2.29, N159 2.66, N167 2.66, N163 2.66", "O154": "N155 1.34, Si99 1.76"}, "bader_charges_e": {"O92": -1.49, "Si99": 3.08, "Hf153": 2.72, "O154": -0.86}, "gap_eV": {"r²SCAN+rVV10": 1.33, "HSE06-D3(BJ)": 2.45}, "dipole_e_Å": -0.38}, {"state": "the surface without what leaves", "energy_eV": 0.55, "lengths_Å": {"Hf153–O92": 1.92}, "height_of_its_Hf_above_the_undisturbed_layer's_highest_heavy_atom_Å": -1.2, "bonded_neighbours_Å": {"O92": "Si71 1.62, Hf153 1.92", "Hf153": "O92 1.92, O169 2.16, O165 2.16, O161 2.19, O158 2.21, O162 2.21, O166 2.22, N163 2.63, N167 2.63, N159 2.64"}, "bader_charges_e": {"O92": -1.46, "Hf153": 2.69}, "gap_eV": {"r²SCAN+rVV10": 1.32, "HSE06-D3(BJ)": 2.46}, "dipole_e_Å": -0.37}]}], "rates": {"celsius": [150, 250, 350], "gas_pressure_Pa": 10, "log10_collisions_with_a_site_per_second": [4.1, 4.0, 4.0], "the_whole_molecule": {"vibrations": "estimated", "entropy_of_adsorption_J_per_mol_K_at_250_C_and_1_bar": -188, "desorption": {"log10_rate_constant_per_second": {"r²SCAN+rVV10": [12.4, "at once", "at once"], "rev-vdW-DF2": ["at once", "at once", "at once"], "optB88-vdW": [10.0, 11.5, 12.5], "HSE06-D3(BJ)": [12.8, "at once", "at once"]}}, "log10_share_of_sites_taken_if_it_did_not_react": {"r²SCAN+rVV10": [-8.3, -9.4, -10.1], "rev-vdW-DF2": [-9.5, -10.4, -10.9], "optB88-vdW": [-5.9, -7.4, -8.4], "HSE06-D3(BJ)": [-8.7, -9.7, -10.4], "spread": [3.6, 3.0, 2.5]}}, "reactions": [{"equation": "O–H* + Hf(NO₃)₄ → O–Hf(NO₃)₃* + HNO₃"}, {"equation": "O–[C₄H₁₂NSi]* + Hf(NO₃)₄ → O–Hf(NO₃)₃* + [C₄H₁₂NSi]NO₃, where the inhibitor's group is in square brackets", "vibrations": "estimated", "over_its_transition_state_from_the_bound_molecule": {"log10_prefactor_per_second_at_250_C": 10.5, "log10_rate_constant_per_second": {"r²SCAN+rVV10": [-16.2, -11.1, -7.6], "rev-vdW-DF2": [-18.5, -13.0, -9.2], "optB88-vdW": [-16.6, -11.4, -7.9], "HSE06-D3(BJ)": [-21.3, -15.2, -11.1], "spread": [5.1, 4.1, 3.5]}}, "log10_rate_per_site_per_second_if_it_were_the_only_reaction": {"r²SCAN+rVV10": [-24.5, -20.5, -17.7], "rev-vdW-DF2": [-28.1, -23.4, -20.1], "optB88-vdW": [-22.5, -18.9, -16.3], "HSE06-D3(BJ)": [-30.0, -24.9, -21.4], "spread": [7.5, 6.0, 5.1]}}]}}, "on_the_layer_with_one_molecule_missing": {"the_layer_alone": {"room_above_the_roomiest_site_Å": 5.0, "gap_eV": {"r²SCAN+rVV10": 3.87, "HSE06-D3(BJ)": 4.79}, "band_edges_from_the_vacuum_eV": {"r²SCAN+rVV10": {"highest_filled": -5.25, "lowest_empty": -1.38}, "HSE06-D3(BJ)": {"highest_filled": -5.95, "lowest_empty": -1.16}}, "dipole_e_Å": -0.1}, "binding": {"value": {"quantity": "adsorption energy of the whole precursor, which is negative where it binds", "eV": {"r²SCAN+rVV10": -0.91, "HSE06-D3(BJ)": -0.81, "optB88-vdW": -1.1, "rev-vdW-DF2": -0.65}, "agreement": "The slab's 4 methods with dispersion agree on the sign, and span 0.45 eV, or 49% of r²SCAN+rVV10's value."}, "held_by": "no bond or hydrogen bond, going by distances", "shortest_distances_Å": {"its O to the face's Si": 3.03}, "height_of_its_Hf_above_the_undisturbed_layer's_highest_heavy_atom_Å": -0.7, "bader_charge_of_the_bound_molecule_e": -0.05, "notes_on_the_results": {"doubts": ["The search met a form of the layer that lies 0.30 eV below the one that it was given, and its energies count from that."]}}, "reactions": [{"sort": "exchange of its NO₃ with the face's O–H", "equation": "O–H* + Hf(NO₃)₄ → O–Hf(NO₃)₃* + HNO₃", "outcome": "DFT converged a saddle, which in the learned potential leads from the whole precursor to the products. On the way in between the inhibitors, the potential found no hump that lay above both its own top of the reaction and a level 1.1 eV under the gas.", "values": [{"quantity": "energy of the saddle, from the layer and the gas apart", "eV": {"r²SCAN+rVV10": -0.6, "HSE06-D3(BJ)": -0.49, "optB88-vdW": -0.76, "rev-vdW-DF2": -0.33}, "agreement": "The slab's 4 methods with dispersion agree on the sign, and span 0.43 eV, or 72% of r²SCAN+rVV10's value."}, {"quantity": "barrier, from the bound precursor to the saddle", "eV": {"r²SCAN+rVV10": 0.31, "HSE06-D3(BJ)": 0.32, "optB88-vdW": 0.34, "rev-vdW-DF2": 0.32}, "agreement": "The slab's 4 methods with dispersion span 0.03 eV, or 10% of r²SCAN+rVV10's value."}, {"quantity": "that top less the same reaction's on the clean face, each from its own reactants apart, in its own cell and at its own best site, which needn't be the same one", "eV": {"r²SCAN+rVV10": -0.11, "HSE06-D3(BJ)": -0.14, "optB88-vdW": -0.25, "rev-vdW-DF2": -0.08}, "agreement": "The slab's 4 methods with dispersion agree on the sign, and span 0.17 eV, or 155% of r²SCAN+rVV10's value."}, {"quantity": "reaction energy with all the products on the surface, from the layer and the gas apart", "eV": {"r²SCAN+rVV10": -0.6, "HSE06-D3(BJ)": -0.5, "optB88-vdW": -0.77, "rev-vdW-DF2": -0.33}, "agreement": "The slab's 4 methods with dispersion agree on the sign, and span 0.44 eV, or 73% of r²SCAN+rVV10's value."}, {"quantity": "reaction energy with its last product in the gas, from the layer and the gas apart", "eV": {"r²SCAN+rVV10": 0.04, "HSE06-D3(BJ)": -0.08, "optB88-vdW": -0.21, "rev-vdW-DF2": 0.11}, "agreement": "The slab's 4 methods with dispersion disagree on the sign, and span 0.32 eV, about a value near zero."}], "states": [{"state": "the reaction's top", "energy_eV": -0.6, "lengths_Å": {"H93–O137": 1.15, "Hf136–O92": 2.09, "O92–H93": 1.26, "Hf136–O137": 3.41, "Hf136–O140": 2.22}, "height_of_its_Hf_above_the_undisturbed_layer's_highest_heavy_atom_Å": -1.3, "bonded_neighbours_Å": {"O92": "Si71 1.65, Hf136 2.09", "H93": "O137 1.15", "Hf136": "8 O at 2.09 to 2.25, N150 2.63, N142 2.64, N146 2.65", "O137": "H93 1.15, N138 1.30"}, "bader_charges_e": {"O92": -1.49, "H93": 0.64, "Hf136": 2.73, "O137": -0.64}, "gap_eV": {"r²SCAN+rVV10": 1.17, "HSE06-D3(BJ)": 2.31}, "dipole_e_Å": -0.53}, {"state": "the products on the surface", "energy_eV": -0.6, "lengths_Å": {"H93–O137": 1.08, "Hf136–O92": 2.06, "O92–H93": 1.38, "Hf136–O137": 3.43, "Hf136–O140": 2.24}, "height_of_its_Hf_above_the_undisturbed_layer's_highest_heavy_atom_Å": -1.3, "bonded_neighbours_Å": {"O92": "Si71 1.64, Hf136 2.06", "H93": "O137 1.08", "Hf136": "8 O at 2.06 to 2.25, N150 2.63, N142 2.64, N146 2.65", "O137": "H93 1.08, N138 1.31"}, "bader_charges_e": {"O92": -1.49, "H93": 0.65, "Hf136": 2.73, "O137": -0.65}, "gap_eV": {"r²SCAN+rVV10": 1.16, "HSE06-D3(BJ)": 2.3}, "dipole_e_Å": -0.5}, {"state": "the surface without what leaves", "energy_eV": 0.04, "lengths_Å": {"Hf136–O92": 1.92}, "height_of_its_Hf_above_the_undisturbed_layer's_highest_heavy_atom_Å": -1.4, "bonded_neighbours_Å": {"O92": "Si71 1.62, Hf136 1.92", "Hf136": "O92 1.92, O152 2.15, O144 2.16, O148 2.17, O145 2.20, O149 2.22, O141 2.23, N146 2.63, N150 2.63, N142 2.63"}, "bader_charges_e": {"O92": -1.47, "Hf136": 2.7}, "gap_eV": {"r²SCAN+rVV10": 1.46, "HSE06-D3(BJ)": 2.61}, "dipole_e_Å": -0.29}], "positions_Å": {"the reaction's top": "Si71 10.21 0.63 14.43; O92 10.92 0.75 15.92; H93 10.61 1.89 16.36; Hf136 10.86 -0.36 17.68; O137 10.24 2.87 16.82; N138 9.52 2.55 17.86; O139 8.94 3.38 18.48; O140 9.49 1.31 18.17; O141 12.02 -2.03 18.52; N142 12.97 -1.95 17.65; O143 13.98 -2.57 17.71; O144 12.70 -1.09 16.72; O145 12.35 0.87 18.67; N146 11.90 0.67 19.89; O147 12.43 1.14 20.85; O148 10.87 -0.07 19.91; O149 10.02 -1.98 16.43; N150 9.16 -2.33 17.32; O151 8.46 -3.28 17.24; O152 9.15 -1.51 18.33"}, "notes_on_the_results": {"doubts": ["The search met a form of the layer that lies 0.30 eV below the one that it was given, and its energies count from that."]}}, {"sort": "an attack across the Si–O bond that anchors the inhibitor", "equation": "O–[C₄H₁₂NSi]* + Hf(NO₃)₄ → O–Hf(NO₃)₃* + [C₄H₁₂NSi]NO₃", "outcome": "DFT converged a saddle, which in the learned potential leads from the whole precursor to the products. On the way in between the inhibitors, the potential found no hump that lay above both its own top of the reaction and a level 1.1 eV under the gas.", "values": [{"quantity": "energy of the saddle, from the layer and the gas apart", "eV": {"r²SCAN+rVV10": 1.04, "HSE06-D3(BJ)": 1.38, "optB88-vdW": 0.89, "rev-vdW-DF2": 1.31}, "agreement": "The slab's 4 methods with dispersion agree on the sign, and span 0.49 eV, or 47% of r²SCAN+rVV10's value."}, {"quantity": "barrier, from the bound precursor to the saddle", "eV": {"r²SCAN+rVV10": 1.95, "HSE06-D3(BJ)": 2.19, "optB88-vdW": 1.99, "rev-vdW-DF2": 1.96}, "agreement": "The slab's 4 methods with dispersion span 0.24 eV, or 12% of r²SCAN+rVV10's value."}, {"quantity": "reaction energy with all the products on the surface, from the layer and the gas apart", "eV": {"r²SCAN+rVV10": -0.08, "HSE06-D3(BJ)": 0.05, "optB88-vdW": -0.32, "rev-vdW-DF2": 0.12}, "agreement": "The slab's 4 methods with dispersion disagree on the sign, and span 0.44 eV, about a value near zero."}, {"quantity": "reaction energy with its last product in the gas, from the layer and the gas apart", "eV": {"r²SCAN+rVV10": 0.98, "HSE06-D3(BJ)": 1.05, "optB88-vdW": 0.96, "rev-vdW-DF2": 0.98}, "agreement": "The slab's 4 methods with dispersion agree on the sign, and span 0.09 eV, or 9% of r²SCAN+rVV10's value."}], "states": [{"state": "the reaction's top", "energy_eV": 1.04, "lengths_Å": {"Si118–O137": 2.12, "Hf136–O99": 2.3, "Si118–O99": 2.06, "Hf136–O137": 2.26, "Hf136–O140": 2.35}, "height_of_its_Hf_above_the_undisturbed_layer's_highest_heavy_atom_Å": -1.2, "bonded_neighbours_Å": {"O99": "Si79 1.62, Si118 2.06, Hf136 2.30", "Si118": "N128 1.70, C119 1.86, C123 1.88, O99 2.06, O137 2.12", "Hf136": "10 O at 2.21 to 2.47, N146 2.65, N150 2.68, N142 2.78, N138 2.79", "O137": "N138 1.33, Si118 2.12, Hf136 2.26"}, "bader_charges_e": {"O99": -1.57, "Si118": 3.04, "Hf136": 2.72, "O137": -0.75}, "gap_eV": {"r²SCAN+rVV10": 1.75, "HSE06-D3(BJ)": 2.89}, "dipole_e_Å": -0.86}, {"state": "the products on the surface", "energy_eV": -0.08, "lengths_Å": {"Si118–O137": 1.83, "Hf136–O99": 2.01, "Si118–O99": 3.75, "Hf136–O137": 3.2, "Hf136–O140": 2.26}, "height_of_its_Hf_above_the_undisturbed_layer's_highest_heavy_atom_Å": -1.0, "bonded_neighbours_Å": {"O99": "Si79 1.61, Hf136 2.01", "Si118": "N128 1.69, O137 1.83, C119 1.84, C123 1.85", "Hf136": "8 O at 2.01 to 2.29, N146 2.65, N150 2.68, N142 2.68", "O137": "N138 1.31, Si118 1.83"}, "bader_charges_e": {"O99": -1.49, "Si118": 3.06, "Hf136": 2.73, "O137": -0.8}, "gap_eV": {"r²SCAN+rVV10": 1.46, "HSE06-D3(BJ)": 2.58}, "dipole_e_Å": -0.74}, {"state": "the surface without what leaves", "energy_eV": 0.98, "lengths_Å": {"Hf136–O99": 2.0}, "height_of_its_Hf_above_the_undisturbed_layer's_highest_heavy_atom_Å": -1.4, "bonded_neighbours_Å": {"O99": "Si79 1.61, Hf136 2.00", "Hf136": "8 O at 2.00 to 2.35, N150 2.63, N146 2.64, N142 2.66, Si79 2.89"}, "bader_charges_e": {"O99": -1.47, "Hf136": 2.7}, "gap_eV": {"r²SCAN+rVV10": 1.58, "HSE06-D3(BJ)": 2.66}, "dipole_e_Å": -0.88}], "notes_on_the_results": {"doubts": ["The search met a form of the layer that lies 0.30 eV below the one that it was given, and its energies count from that."]}}], "rates": {"celsius": [150, 250, 350], "gas_pressure_Pa": 10, "log10_collisions_with_a_site_per_second": [4.1, 4.0, 4.0], "the_whole_molecule": {"vibrations": "estimated", "entropy_of_adsorption_J_per_mol_K_at_250_C_and_1_bar": -188, "desorption": {"log10_prefactor_per_second_at_250_C": 17.7, "arrhenius_activation_energy_eV_at_250_C": {"r²SCAN+rVV10": 0.79, "rev-vdW-DF2": 0.53, "optB88-vdW": 0.99, "HSE06-D3(BJ)": 0.7}, "log10_rate_constant_per_second": {"r²SCAN+rVV10": [8.2, 10.0, 11.2], "rev-vdW-DF2": [11.3, 12.5, "at once"], "optB88-vdW": [5.9, 8.2, 9.7], "HSE06-D3(BJ)": [9.3, 10.9, 12.0], "spread": [5.4, 4.3, null]}}, "log10_share_of_sites_taken_if_it_did_not_react": {"r²SCAN+rVV10": [-4.1, -6.0, -7.2], "rev-vdW-DF2": [-7.2, -8.5, -9.3], "optB88-vdW": [-1.8, -4.1, -5.7], "HSE06-D3(BJ)": [-5.2, -6.9, -8.0], "spread": [5.4, 4.4, 3.6]}}, "reactions": [{"equation": "O–H* + Hf(NO₃)₄ → O–Hf(NO₃)₃* + HNO₃", "vibrations": "calculated and estimated", "over_its_transition_state_from_the_bound_molecule": {"log10_prefactor_per_second_at_250_C": 11.1, "arrhenius_activation_energy_eV_at_250_C": {"r²SCAN+rVV10": 0.25, "rev-vdW-DF2": 0.26, "optB88-vdW": 0.28, "HSE06-D3(BJ)": 0.26}, "log10_rate_constant_per_second": {"r²SCAN+rVV10": [8.2, 8.8, 9.1], "rev-vdW-DF2": [8.1, 8.7, 9.1], "optB88-vdW": [7.9, 8.5, 8.9], "HSE06-D3(BJ)": [8.0, 8.6, 9.0], "spread": [0.3, 0.3, 0.2]}}, "log10_reverse_rate_constant_per_second": {"r²SCAN+rVV10": ["at once", 12.9, 12.8], "rev-vdW-DF2": ["at once", 12.9, 12.8], "optB88-vdW": [12.9, 12.8, 12.8], "HSE06-D3(BJ)": [12.9, 12.8, 12.8], "spread": [null, 0.1, 0.0]}, "desorption_of_its_by_product": {"log10_prefactor_per_second_at_250_C": 18.1, "arrhenius_activation_energy_eV_at_250_C": {"r²SCAN+rVV10": 0.58}, "log10_rate_constant_per_second": {"r²SCAN+rVV10": [11.2, 12.5, "at once"], "rev-vdW-DF2": ["at once", "at once", "at once"], "optB88-vdW": [12.1, "at once", "at once"], "HSE06-D3(BJ)": ["at once", "at once", "at once"]}}, "log10_chance_that_a_colliding_molecule_reacts_before_it_leaves": {"r²SCAN+rVV10": [-1.8, -1.8, -2.2], "rev-vdW-DF2": [-3.3, -3.9, -4.3], "optB88-vdW": [0.0, -0.2, -0.8], "HSE06-D3(BJ)": [-1.3, -2.3, -3.0], "spread": [3.3, 3.7, 3.5]}, "log10_rate_per_site_per_second_if_it_were_the_only_reaction": {"r²SCAN+rVV10": [2.3, 2.3, 1.8], "rev-vdW-DF2": [0.8, 0.2, -0.3], "optB88-vdW": [4.1, 3.8, 3.2], "HSE06-D3(BJ)": [2.7, 1.7, 1.0], "spread": [3.3, 3.6, 3.5]}}, {"equation": "O–[C₄H₁₂NSi]* + Hf(NO₃)₄ → O–Hf(NO₃)₃* + [C₄H₁₂NSi]NO₃, where the inhibitor's group is in square brackets", "vibrations": "estimated", "over_its_transition_state_from_the_bound_molecule": {"log10_prefactor_per_second_at_250_C": 10.2, "log10_rate_constant_per_second": {"r²SCAN+rVV10": [-12.9, -8.5, -5.5], "rev-vdW-DF2": [-13.0, -8.6, -5.6], "optB88-vdW": [-13.4, -8.9, -5.8], "HSE06-D3(BJ)": [-15.9, -10.9, -7.5], "spread": [3.0, 2.4, 2.0]}}, "log10_rate_per_site_per_second_if_it_were_the_only_reaction": {"r²SCAN+rVV10": [-17.0, -14.5, -12.7], "rev-vdW-DF2": [-20.2, -17.1, -14.9], "optB88-vdW": [-15.2, -13.0, -11.5], "HSE06-D3(BJ)": [-21.1, -17.7, -15.5], "spread": [5.9, 4.7, 4.0]}}]}}, "run_times": ["annealing of the layer with the learned potential PET-MAD and D3(BJ), 2 runs (135 to 152 atoms): 984 to 1,276 s each on 16 vCPUs (AMD EPYC).", "search for the precursor's poses on the layer with the learned potential PET-MAD and D3(BJ), 2 runs (152 to 169 atoms): 924 to 1,085 s each on 16 vCPUs (AMD EPYC).", "search for the precursor's reaction in the layer with the learned potential PET-MAD and D3(BJ), 4 runs (152 to 169 atoms): 2,618 to 4,029 s each on 16 vCPUs (AMD EPYC, Intel Xeon).", "r²SCAN+rVV10 relaxation of a molecule in the DFT code, with the learned potential PET-MAD choosing the steps (17 atoms): 43 s on 16 vCPUs (AMD EPYC).", "r²SCAN+rVV10 single point of a molecule in the DFT code, with a search for lower electronic states (17 atoms): 58 s on 16 vCPUs (AMD EPYC).", "r²SCAN+rVV10 relaxation, with the learned potential PET-MAD choosing the steps, 20 runs (130 to 169 atoms): 20 to 478 s each on 16 vCPUs (AMD EPYC, Intel Xeon).", "anneals by molecular dynamics, and relaxations with a learned potential, and not DFT, 6 runs (152 to 169 atoms): 133 to 271 s each on one shared H100.", "r²SCAN+rVV10 single point, with a search for lower electronic states, 17 runs (130 to 169 atoms): 88 to 302 s each on 16 vCPUs (AMD EPYC, Intel Xeon).", "r²SCAN+rVV10 search for a saddle in the DFT code, with the learned potential PET-MAD choosing the steps, 5 runs (152 to 169 atoms): 100 to 345 s each on 16 vCPUs (AMD EPYC, Intel Xeon).", "r²SCAN+rVV10 relaxation of a molecule in the DFT code, with the learned potential PET-MAD choosing the steps, 7 runs (5 to 22 atoms): 35 to 300 s each on 8 vCPUs (AMD EPYC, Intel Xeon).", "r²SCAN+rVV10 single point of a molecule in the DFT code, with a search for lower electronic states, 7 runs (5 to 22 atoms): 39 to 118 s each on 8 vCPUs (AMD EPYC, Intel Xeon).", "search for a free molecule's chelates with the learned potential PET-MAD and D3(BJ), 4 runs (22 atoms): 91 to 131 s each on 8 vCPUs (AMD EPYC, Intel Xeon).", "rev-vdW-DF2 single point, with a search for lower electronic states, 2 runs (135 to 152 atoms): 54 to 57 s each on 16 vCPUs (AMD EPYC).", "optB88-vdW single point, with a search for lower electronic states, 2 runs (135 to 152 atoms): 48 to 66 s each on 16 vCPUs (AMD EPYC).", "HSE06-D3(BJ) single point, with a search for lower electronic states (152 atoms): 14 s on one H200.", "rev-vdW-DF2 single point of a molecule in the DFT code, with a search for lower electronic states (17 atoms): 25 s on 16 vCPUs (AMD EPYC).", "optB88-vdW single point of a molecule in the DFT code, with a search for lower electronic states (17 atoms): 22 s on 16 vCPUs (AMD EPYC).", "HSE06-D3(BJ) single point of a molecule in the DFT code, with a search for lower electronic states (17 atoms): 12 s on one H100.", "rev-vdW-DF2 single point of a molecule in the DFT code, with a search for lower electronic states, 3 runs (5 to 22 atoms): 23 to 100 s each on 8 vCPUs (Intel Xeon).", "optB88-vdW single point of a molecule in the DFT code, with a search for lower electronic states, 3 runs (5 to 22 atoms): 23 to 90 s each on 8 vCPUs (Intel Xeon).", "HSE06-D3(BJ) single point of a molecule in the DFT code, with a search for lower electronic states (5 atoms): 75 s on 8 vCPUs (Intel Xeon).", "HSE06-D3(BJ) single point of a molecule in the DFT code, with a search for lower electronic states, 2 runs (22 atoms): 33 to 51 s each on 16 vCPUs (AMD EPYC, Intel Xeon).", "rev-vdW-DF2 single points on 7 structures in the DFT code, with a search for lower electronic states, 2 runs (152 to 169 atoms): 366 to 1,088 s each on 16 vCPUs (AMD EPYC, Intel Xeon).", "optB88-vdW single points on 7 structures in the DFT code, with a search for lower electronic states, 2 runs (152 to 169 atoms): 326 to 860 s each on 16 vCPUs (AMD EPYC, Intel Xeon).", "HSE06-D3(BJ) single points on 7 structures in the DFT code, with a search for lower electronic states, 2 runs (152 to 169 atoms): 1,860 to 4,489 s each on 16 vCPUs (AMD EPYC, Intel Xeon).", "HSE06-D3(BJ) single point, with a search for lower electronic states (135 atoms): 24 s on one H100.", "r²SCAN+rVV10 force constants by finite differences in the DFT code, 4 runs (17 to 152 atoms): 494 to 1,816 s each on 16 vCPUs (AMD EPYC, Intel Xeon)."]}